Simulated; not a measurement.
{"formula": "MnGaBrCl4", "space_group": "C2/m", "property": "magnetic ground state among collinear orders", "method": {"name": "r²SCAN+U+rVV10 (U = 1.7 eV on Mn)", "program": "dft", "known_error": "On oxides and halides with a U in our tests, it told rightly whether a magnet has a net moment or is an antiferromagnet in 158 of 184, missed measured ordered moments by 0.3 μB on average, and gave an order to 10 of 11 that really have none. Its competing phases and elements may have used any of our builds. Put on one zero, their energies agreed within 0.13 meV per atom in nine of ten, but about one magnetic run in fifty ended in another state."}, "notes": ["The moments are spins alone, and a site's is that within a sphere whose radius is about 0.4 of its atom's shortest bond.", "In our tests on five chlorides and bromides, the gap in r²SCAN with a U was up to 1.5 eV too narrow."], "caution": "Some of these results are doubtful; see the notes after them.", "values": {"magnetic_order": "antiferromagnetic", "kind_of_order_is_decided_in_this_method": true, "net_moment_μB_per_formula_unit": 0.0, "site_moments_μB": {"Mn": [4.43, -4.43]}, "list_of_orders": [{"order": "the ground state's order (spins opposed in all of the Mn–Mn pairs at 3.53 Å, none at 7.02 Å, all at 7.05 Å and half at 7.09 Å)", "energy_meV_per_magnetic_atom": -6.6}, {"order": "spins opposed in all of the Mn–Mn pairs at 3.53 Å, all at 7.02 Å, none at 7.05 Å and half at 7.09 Å", "energy_meV_per_magnetic_atom": -6.5}, {"order": "spins opposed in all of the Mn–Mn pairs at 3.53 Å, half at 7.02 Å, all at 7.05 Å and 3/4 at 7.09 Å", "energy_meV_per_magnetic_atom": -6.4}, {"order": "spins opposed in all of the Mn–Mn pairs at 3.53 Å, half at 7.02 Å, none at 7.05 Å and 3/4 at 7.09 Å", "energy_meV_per_magnetic_atom": -6.4}, {"order": "parallel spins", "energy_meV_per_magnetic_atom": 0}]}, "structure": {"cell": {"a": 12.105, "b": 7.089, "c": 10.352, "beta": 116.9}, "sites": [["Mn", "4i", 0.0418, 0, 0.1837], ["Ga", "4i", 0.3879, 0, 0.6503], ["Br", "4i", 0.1674, 0, 0.0458], ["Cl", "4i", 0.301, 0, 0.7885], ["Cl", "4i", 0.2733, 0, 0.4158], ["Cl", "8j", -0.0154, 0.2557, 0.3045]], "relaxed_in": "r²SCAN+U+rVV10 (U = 1.7 eV on Mn)", "starting_structure": "a calculated one from the Alexandria database"}, "ground_state": {"method": "r²SCAN+U+rVV10", "program": "dft", "energy_above_hull_meV_per_atom": 54}, "notes_on_the_results": {"notes": ["By their coarse meshes of k-points, the list's energies can be several meV off.", "The crystal's relaxation moved far from the starting structure.", "Spins are opposed in all of the Mn–Mn pairs at 3.47 Å. The spins form alternating (001) layers, 3.4 to 5.8 Å apart.", "This is the lowest state found from 17 collinear starts. The list's distances and energies, per Mn, are from rougher runs with fewer k-points, on the structure relaxed from parallel spins. With the two compared states relaxed and with the full k-points, this state lies 8.3 meV per Mn below parallel spins. The list leaves out further states, from −5.3 up."]}}